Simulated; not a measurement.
{"formula": "CeCoIn5", "space_group": "P4/mmm", "property": "the elastic constants, and the bulk, shear and Young's moduli", "method": {"name": "small strains, starting from the crystal as relaxed in r²SCAN+D4", "program": "our DFT code", "run_in": "r²SCAN+D4", "as_run": ["Our DFT code strained the relaxed crystal, in r²SCAN+D4."], "in_general": "The cell is strained slightly along each independent direction, its atoms are relaxed, and the elastic constants are read from the stresses, in the ground state's own method and magnetic order. The moduli are Hill's means for a dense polycrystal at 0 K. They say how a perfect crystal gives at first, and nothing of when it yields or breaks. Our DFT code, VASP or ABINIT gives the forces and stresses, and our own scripts fit the constants to them. Outside our DFT code they also relax the atoms, and they correct VASP's stress for its cutoff."}, "notes": ["Our DFT code strained the relaxed crystal, in r²SCAN+D4."], "structure": {"cell": {"a": 4.615, "c": 7.469}, "sites": [["Ce", "1a", 0, 0, 0], ["Co", "1b", 0, 0, 0.5], ["In", "1c", 0.5, 0.5, 0], ["In", "4i", 0, 0.5, 0.3088]], "relaxed_in": "r²SCAN+D4", "starting_structure": "a measured one from the Crystallography Open Database"}, "values": {"bulk_modulus_in_GPa": 68, "shear_modulus_in_GPa": 42, "Young's_modulus_in_GPa": 105}, "notes_on_the_results": {"notes": ["Elastic constants in GPa (atoms relaxed under strains of about 2%, x along a and y in the plane of a and b): C₁₁ = 125, C₁₂ = 28.2, C₁₃ = 44.3, C₃₃ = 132, C₄₄ = 39.9, C₆₆ = 45.5.", "A polycrystal, by Hill's mean: bulk modulus 68.1 GPa, shear modulus 42.5 GPa, Young's modulus 105 GPa, Poisson's ratio 0.24.", "A scan of these strained cells with the program dftd4 found no sharp step in D4."]}, "run_times": {"this_calculation": ["Our DFT code, r²SCAN+D4 relaxation in a fixed cell for the elastic constants, 5 runs (14 atoms, 1,089 k-points, spin-polarised): from 1.7 min (3 steps) to 12 min (4 steps) on 16 vCPUs, summing to 40 min.", "dftd4, D4 dispersion coefficients under strain (14 atoms): 2 s on 4 vCPUs (AMD EPYC).", "Together these used 11 vCPU-hours."]}}